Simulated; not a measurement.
{"material": "amorphous Cu₅₀Ti₃₇Hf₁₃", "family": "amorphous metals", "design": {"base": "Cu", "second": "Hf", "second_percent": 13, "third": "Ti", "third_percent": 37, "fourth": null, "fourth_percent": 0}, "nominal_atomic_percent": {"Cu": 50.0, "Hf": 13.0, "Ti": 37.0}, "method": "One cell of this glass, which learned potentials quenched from the melt and DFT then relaxed. One cell's values scatter about the glass's. So fast a quench leaves more disorder than a real glass has, and the composition may really crystallise or unmix. VASP then calculated the cells in r²SCAN at one k-point, without spin. A cell counts as relaxed if no force is over 0.15 eV/Å. For the moduli, our DFT code relaxed the atoms of this cell further, to a tolerance of 0.01 eV/Å, in r²SCAN at one k-point, at VASP's volume and with spin treated as in VASP. Atoms moved by up to 1.19 Å, so the moduli are of a slightly different structure from the other values'. Our DFT code then relaxed the atoms again under each of six strains, at ±1%. A cell gives no moduli if an atom then moves by over 0.15 Å. One k-point is coarse for a metal, so a finer mesh could move the moduli either way. The moduli are Voigt's averages, an upper bound. Neighbours are counted within the mean of their solid-angle shells, and their means are over the atoms. The mean bond length averages each kind of bond's median. The formation energy is from the elements' crystals and molecules, whose runs had their own cutoff and k-meshes, with no correction.", "check_against_measurements": {"summary": "Against measurements on amorphous metals, this method's mean error, and its root-mean-square error in a change, were: density 3% high and 9% (31 cases); Young's modulus 9% low and 17% (58 cases, and 2 with no value). Over amorphous materials of all sorts, they were 1% high and 2% for 50 bond lengths, and 1% high and 13% for 53 coordination numbers. No formation energy or thermal conductivity was compared. Magnetisations were compared almost only for alloys rich in Fe, Co and Ni. The spins start parallel, so a dilute alloy can keep a moment here and really be no ferromagnet, as Co₄₅Y₅₅ did, with 0.12 T. Moduli for which DFT relaxed the atoms under strain, as here, weren't compared with measurements. In those that were, a learned potential proposed how the atoms shift, which relaxes them less fully, and so gives stiffer values. So this record's method is probably further below measured moduli, on average, than that comparison shows.", "properties": {"density": {"bar": "missed, with an error in a change of 9%, against a bar of 5.5% and 80% for predicting no change", "least_change_taken_as_resolved": "10%"}, "Young's modulus": {"bar": "unchecked", "least_change_taken_as_resolved": "22%"}}}, "atoms_in_the_cell": {"Cu": 50, "Hf": 13, "Ti": 37}, "density_g_per_cm3": 8.039, "youngs_modulus_gpa": 91.773, "mean_coordination": 12.38, "mean_bond_length_angstrom": 2.765, "formation_energy_ev_per_atom": 0.011, "bulk_modulus_gpa": 131.518, "shear_modulus_gpa": 33.162, "failures": [], "structure_from_the_learned_potential": {"cubic_cell_side_angstrom": 11.472, "positions_angstrom": {"Cu": [[9.067, 7.424, 6.171], [3.164, 4.141, 5.372], [8.811, 4.566, 0.851], [8.173, 10.196, 5.944], [11.208, 0.758, 7.638], [7.699, 6.902, 4.05], [0.506, 0.957, 3.471], [6.258, 1.068, 1.038], [2.392, 3.689, 10.245], [4.791, 1.672, 3.002], [6.919, 3.043, 2.505], [4.011, 8.607, 4.435], [5.335, 6.047, 4.541], [5.214, 0.554, 5.124], [1.783, 9.049, 5.745], [1.853, 7.331, 0.765], [2.978, 3.392, 7.72], [6.558, 3.467, 0.101], [9.692, 5.94, 10.346], [1.023, 10.578, 1.948], [1.279, 4.983, 6.995], [8.428, 3.716, 9.927], [1.498, 7.5, 7.88], [8.361, 9.033, 8.023], [4.254, 4.331, 2.864], [0.119, 6.889, 5.956], [10.375, 10.16, 9.016], [5.29, 10.767, 2.649], [3.107, 1.649, 5.532], [11.469, 9.985, 4.041], [4.08, 8.394, 7.52], [5.3, 6.486, 9.188], [2.222, 1.084, 7.74], [6.064, 9.898, 4.844], [9.842, 0.266, 2.496], [0.322, 8.519, 10.452], [3.243, 0.454, 1.447], [10.676, 8.756, 1.611], [1.159, 11.462, 5.79], [9.849, 1.651, 9.722], [3.171, 5.688, 8.549], [3.371, 9.186, 1.798], [8.808, 4.914, 3.156], [9.642, 2.578, 6.839], [10.502, 4.546, 5.15], [0.579, 3.024, 8.577], [3.661, 10.633, 6.449], [0.719, 0.881, 9.844], [10.456, 7.576, 8.392], [7.373, 1.262, 6.081]], "Hf": [[4.986, 10.516, 0.03], [10.208, 4.934, 7.842], [10.012, 0.47, 5.166], [8.7, 1.897, 0.741], [2.917, 6.672, 5.732], [8.904, 9.342, 3.653], [10.507, 10.98, 0.028], [0.909, 5.93, 9.929], [1.454, 10.091, 8.322], [2.304, 2.706, 3.221], [3.306, 8.068, 10.101], [5.751, 3.243, 4.938], [2.914, 10.942, 3.884]], "Ti": [[7.816, 10.904, 10.276], [7.36, 0.503, 3.54], [4.837, 1.722, 7.468], [7.784, 10.102, 1.155], [3.65, 6.69, 2.487], [3.315, 1.333, 10.049], [0.751, 2.695, 5.906], [4.231, 5.497, 11.401], [9.052, 8.396, 10.463], [10.257, 6.842, 3.844], [10.971, 3.67, 11.02], [2.004, 10.348, 11.202], [6.087, 8.368, 2.908], [5.032, 3.74, 9.467], [8.351, 7.348, 1.492], [1.737, 4.484, 1.072], [5.651, 7.702, 0.513], [6.295, 8.674, 9.44], [8.751, 0.309, 7.945], [6.174, 1.303, 9.734], [6.256, 10.718, 7.405], [7.274, 3.341, 7.7], [6.399, 7.792, 6.302], [1.145, 5.338, 3.745], [7.856, 5.153, 5.804], [5.353, 5.202, 7.075], [4.221, 10.671, 8.947], [6.363, 5.577, 2.069], [7.125, 5.78, 10.805], [11.03, 6.123, 1.239], [1.326, 8.052, 3.288], [4.216, 2.796, 0.765], [1.127, 1.674, 0.772], [7.773, 6.31, 8.243], [8.744, 2.796, 4.426], [10.706, 9.367, 6.442], [11.011, 3.375, 2.433]]}}, "structure_relaxed_by_dft": {"cubic_cell_side_angstrom": 11.451, "positions_angstrom": {"Cu": [[9.054, 7.426, 6.145], [3.141, 4.055, 5.458], [8.767, 4.508, 0.851], [8.073, 10.244, 5.83], [11.217, 0.678, 7.621], [7.711, 6.938, 4.027], [0.541, 0.866, 3.42], [6.26, 1.14, 1.03], [2.305, 3.593, 10.312], [4.876, 1.78, 2.955], [7.163, 3.047, 2.506], [3.972, 8.501, 4.401], [5.309, 6.122, 4.496], [5.181, 0.657, 5.07], [1.811, 9.008, 5.763], [1.7, 7.47, 0.754], [2.922, 3.374, 7.797], [6.513, 3.453, 0.096], [9.652, 5.865, 10.325], [1.062, 10.476, 1.91], [1.221, 4.954, 6.974], [8.378, 3.68, 9.873], [1.482, 7.47, 7.881], [8.335, 9.05, 7.937], [4.101, 4.41, 2.945], [0.12, 6.898, 5.944], [10.356, 10.098, 8.943], [5.367, 10.83, 2.646], [3.056, 1.58, 5.599], [0.067, 9.954, 4.022], [4.027, 8.351, 7.493], [5.266, 6.501, 9.161], [2.237, 1.047, 7.795], [5.861, 9.927, 4.91], [9.913, 0.198, 2.4], [0.327, 8.518, 10.364], [3.277, 0.455, 1.498], [10.695, 8.697, 1.558], [1.19, 11.415, 5.776], [9.878, 1.675, 9.607], [3.121, 5.682, 8.526], [3.39, 9.203, 1.745], [8.837, 4.901, 3.158], [9.692, 2.534, 6.972], [10.451, 4.597, 5.191], [0.514, 3.041, 8.543], [3.677, 10.633, 6.488], [0.799, 0.968, 9.838], [10.423, 7.56, 8.352], [7.276, 1.249, 6.119]], "Hf": [[5.062, 10.562, 0.063], [10.148, 4.949, 7.833], [10.013, 0.482, 5.14], [8.715, 1.844, 0.624], [2.885, 6.591, 5.697], [8.97, 9.343, 3.643], [10.561, 10.957, 11.383], [0.889, 5.895, 9.925], [1.478, 10.039, 8.316], [2.302, 2.63, 3.293], [3.234, 8.003, 10.1], [5.713, 3.296, 4.925], [2.988, 10.868, 3.888]], "Ti": [[7.831, 10.877, 10.255], [7.452, 0.517, 3.529], [4.841, 1.719, 7.484], [7.802, 10.038, 1.11], [3.594, 6.721, 2.381], [3.441, 1.345, 10.072], [0.718, 2.685, 5.896], [4.192, 5.515, 11.319], [9.018, 8.357, 10.43], [10.265, 6.848, 3.812], [10.961, 3.643, 11.028], [2.101, 10.395, 11.127], [6.115, 8.421, 2.921], [5.05, 3.765, 9.397], [8.352, 7.296, 1.487], [1.675, 4.479, 1.173], [5.625, 7.717, 0.519], [6.345, 8.622, 9.472], [8.722, 0.282, 7.908], [6.276, 1.325, 9.651], [6.227, 10.624, 7.455], [7.24, 3.376, 7.615], [6.341, 7.794, 6.287], [1.113, 5.234, 3.823], [7.763, 5.184, 5.756], [5.308, 5.262, 7.045], [4.263, 10.613, 8.996], [6.312, 5.522, 2.073], [7.11, 5.767, 10.767], [10.95, 6.054, 1.256], [1.356, 7.977, 3.32], [4.142, 2.884, 0.828], [1.151, 1.655, 0.812], [7.737, 6.337, 8.206], [8.679, 2.825, 4.645], [10.681, 9.379, 6.386], [10.957, 3.282, 2.454]]}}, "run_times": ["tight r²SCAN relaxation in our DFT code, 6 runs (100 atoms): 44 to 183 s each on 16 vCPUs (AMD EPYC, Intel Xeon).", "r²SCAN relaxations in our DFT code at a strain of each sign, 25 runs (100 atoms): 66 to 208 s each on 16 vCPUs (AMD EPYC, Intel Xeon)."]}